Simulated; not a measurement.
{"formula": "FeNiRhZn", "space_group": "F-43m", "property": "magnetocrystalline anisotropy and orbital moments", "method": {"name": "r²SCAN with spin–orbit coupling, by second variation with a local stand-in for r²SCAN's exchange–correlation kernel in the spins' response", "program": "dft", "known_error": "We haven't tested its orbital moments against measurements."}, "notes": ["Orbital moments are means over a site's atoms, within atomic spheres, in second variation, and positive where parallel to the atom's spin.", "The finest k-mesh has 729 points, with 41 empty bands and a smearing of 0.1 eV.", "The remaining notes are on the crystal's structure and ground state.", "r²SCAN puts the magnetic metals Cr, Fe and Co too low in energy beside many of their compounds, so one that has been made can seem unstable, most of all where that element is among its competing phases.", "r²SCAN can give a metal moments that are too large, or that the real one lacks, and can choose the wrong order."], "values": {"anisotropy_constant_MJ_per_m3": null, "spin_magnetisation_T": 1.07, "orbital_moments_μB": {"spins along a": {"Fe": 0.047, "Ni": 0.043, "Rh": 0.029}}}, "structure": {"cell": {"a": 5.851}, "sites": [["Fe", "4a", 0, 0, 0], ["Ni", "4c", 0.25, 0.25, 0.25], ["Rh", "4d", 0.75, 0.75, 0.75], ["Zn", "4b", 0.5, 0.5, 0.5]], "relaxed_in": "r²SCAN", "starting_structure": "a calculated one from the Alexandria database"}, "ground_state": {"method": "r²SCAN", "program": "dft", "energy_above_hull_meV_per_atom": 26, "magnetic_order": "ferromagnetic"}, "notes_on_the_results": {"notes": ["Spin–orbit coupling is added to the collinear state by second variation. In r²SCAN the spin moments within atomic spheres are Fe 3.33, Ni 0.79, Rh 0.66 μB.", "The crystal and its order are cubic, so to second order in the coupling no direction is favoured. The fourth-order constant that is left isn't calculated. In a metal it is usually some hundredths of a MJ/m³, but can be much more where an atom has a large orbital moment."]}, "run_times": {"this_property": ["r²SCAN single point with force-theorem magnetic anisotropy (4 atoms, 9×9×9 k-mesh, spin-polarised): 39 s on 4 vCPUs (Intel Xeon)."]}}